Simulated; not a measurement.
{"formula": "C8H7CdFO6", "space_group": "P-1", "property": "orbital make-up of the electronic states", "method": {"name": "r²SCAN+rVV10, with Löwdin's projections of the states", "program": "our DFT code", "known_error": "In our tests on 61 crystals, our DFT code and VASP agreed within 0.05 eV on a centre and 1 point on a share nine times in ten, but another choice of orbitals often changes a share by 10 to 60% of itself, and typically moves a centre by 0.1 eV, or by 0.3 for an early metal's d and 0.7 for a metal's p."}, "notes": ["Our DFT code projects the states on free atoms' orbitals, made orthogonal by Löwdin's method, and our own script averages over energy, so counts and shares are approximate.", "A shell's centre is the mean energy of the middle 80% of its filled states, over all its element's atoms, and its marks are the means around their 10% and 90% points. Its count includes its share of the bonds, so a formally empty shell has one too.", "What a shell has below the lowest energy that is counted, as in the 2s bands of N, O and F, is left out, so its count can be short.", "In our tests against measurement (in arXiv:1505.05245 and arXiv:2007.11150), r²SCAN put the d states of Zn and Cd 1.6 to 3.2 eV too high.", "Energies are from the valence-band top, and states are counted down to −12 eV, or −17 for Cd 4d. A shell may have gaps between its marks, so its centre is a mean and needn't be a level. Weight in a distant band can pull a mark far out, and the centre too.", "The shares of the highest filled and the lowest empty state are means over any states that are degenerate with them. Those within 0.3 eV can differ, since a flatter band nearby can outweigh that state.", "The rest of the states lies in shells that aren't named, such as most elements' outer s, or in no orbital, as between the atoms. Most metals' empty p shells aren't projected on, so their neighbours' counts and shares take in part of that weight.", "The remaining notes are on the crystal's structure and ground state.", "The gap in r²SCAN+rVV10 is typically 20 to 30% too narrow, by our tests."], "structure": {"cell": {"a": 6.788, "b": 7.224, "c": 10.756, "alpha": 103.43, "beta": 94.27, "gamma": 115.89}, "sites": [["Cd", "2i", 0.2407, 0.1957, 0.4473], ["H", "2i", 0.0242, 0.7642, 0.3223], ["H", "2i", 0.1126, 0.3477, 0.2482], ["H", "2i", 0.1713, 0.6873, 0.0691], ["H", "2i", 0.2024, 0.4858, 0.8573], ["H", "2i", 0.2188, 0.0581, 0.1008], ["H", "2i", 0.2698, 0.8425, 0.299], ["H", "2i", 0.3583, 0.5192, 0.306], ["C", "2i", 0.2004, 0.7578, 0.9895], ["C", "2i", 0.2161, 0.6442, 0.8706], ["C", "2i", 0.2272, 0.9648, 0.0086], ["C", "2i", 0.2584, 0.7362, 0.7684], ["C", "2i", 0.2702, 0.0537, 0.9065], ["C", "2i", 0.2857, 0.9453, 0.7859], ["C", "2i", 0.2908, 0.616, 0.6448], ["C", "2i", 0.3221, 0.0534, 0.6799], ["O", "2i", 0.1568, 0.9831, 0.5878], ["O", "2i", 0.1432, 0.8747, 0.2945], ["O", "2i", 0.2025, 0.4128, 0.6194], ["O", "2i", 0.2554, 0.3647, 0.2863], ["O", "2i", 0.4053, 0.721, 0.5754], ["O", "2i", 0.5077, 0.2105, 0.6902], ["F", "2i", 0.2974, 0.2546, 0.9249]], "relaxed_in": "r²SCAN+rVV10", "starting_structure": "a measured one from the Crystallography Open Database"}, "values": {"filled_shells": {"Cd 4d": {"electrons_per_atom": 10.0, "centre_eV": -6.1, "lower_mark_eV": -7.2, "upper_mark_eV": -4.2}, "H 1s": {"electrons_per_atom": 0.5, "centre_eV": -6.11, "lower_mark_eV": -9.0, "upper_mark_eV": -3.2}, "C 2p": {"electrons_per_atom": 2.5, "centre_eV": -4.75, "lower_mark_eV": -9.5, "upper_mark_eV": -0.6}, "O 2p": {"electrons_per_atom": 4.9, "centre_eV": -3.45, "lower_mark_eV": -7.6, "upper_mark_eV": -0.7}, "F 2p": {"electrons_per_atom": 5.3, "centre_eV": -5.36, "lower_mark_eV": -8.8, "upper_mark_eV": -2.6}}, "shares_within_0.3_eV_of_the_valence_band_top_percent": {"C 2p": 57, "O 2p": 36, "F 2p": 5, "Cd 4d": 1, "the rest": 1}, "shares_within_0.3_eV_of_the_conduction_band_bottom_percent": {"C 2p": 77, "O 2p": 16, "the rest": 6}, "shares_of_the_highest_filled_state_percent": {"C 2p": 67, "O 2p": 25, "F 2p": 6, "Cd 4d": 1, "the rest": 1}, "shares_of_the_lowest_empty_state_percent": {"C 2p": 78, "O 2p": 15, "the rest": 6}}, "ground_state": {"method": "r²SCAN+rVV10", "program": "our DFT code", "energy_above_hull_meV_per_atom": 173, "magnetic_order": "none"}, "run_times": {"this_property": ["Our DFT code, r²SCAN+rVV10 single point with density of states (46 atoms, 60 k-points, 540-point k-mesh for the density of states): 2.4 min on 16 vCPUs (AMD EPYC)."]}}